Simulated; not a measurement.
{"formula": "Mg15ZnO16", "space_group": "P4/mmm", "property": "vacancy", "of": {"defect": "O vacancy", "site": ["O", "4k", 0.2473, 0.2473, 0.5], "charge": 0}, "method": {"name": "r²SCAN supercell, relaxed in a fixed cell", "program": "dft", "known_error": "In 25 pure metals the vacancy's energy was 0.3 eV from the measured one on average and up to 1.1 eV off, and O's in twelve oxides 0.8 eV and up to 1.9; no alloy or metallic compound was checked, and of magnetic compounds only two oxides, whose O vacancies were 0.3 and 0.9 eV too high."}, "notes": ["It is in a supercell of 128 atoms that repeats every 11.9 Å.", "In the compound the chemical potential of O is at most its element's, and wherever it is lower, the vacancy costs less by as much.", "Only the neutral defect was calculated, though in a crystal with a gap a charged one may cost less.", "An element's sites are numbered in the order in which the structure lists them.", "The remaining notes are on the crystal's structure and ground state.", "The gap in r²SCAN is typically 20 to 30% too narrow, by our tests."], "structure": {"cell": {"a": 5.952, "c": 8.418}, "sites": [["Mg", "1a", 0, 0, 0], ["Mg", "1b", 0, 0, 0.5], ["Mg", "1c", 0.5, 0.5, 0], ["Mg", "2e", 0, 0.5, 0.5], ["Mg", "2f", 0, 0.5, 0], ["Mg", "8r", 0.25, 0.25, 0.2501], ["Zn", "1d", 0.5, 0.5, 0.5], ["O", "2g", 0, 0, 0.2497], ["O", "2h", 0.5, 0.5, 0.2471], ["O", "4i", 0, 0.5, 0.2504], ["O", "4j", 0.2499, 0.2499, 0], ["O", "4k", 0.2473, 0.2473, 0.5]], "relaxed_in": "r²SCAN", "starting_structure": "a guess, made by putting other elements into another crystal's structure, and relaxing or resizing it with learned potentials"}, "values": {"formation_energy_with_its_atom_put_in_its_element_eV": 6.6, "the_same_with_no_atom_moved_eV": 6.9, "element_as": "O₂ molecules", "change_of_net_moment_muB": 0.0}, "ground_state": {"method": "r²SCAN", "program": "dft", "energy_above_hull_meV_per_atom": 6, "magnetic_order": "none"}, "notes_on_the_results": {"notes": ["Of the sites that DFT relaxed, the cheapest is O5.", "Relaxing moves the nearest atoms: 5 Mg by 0.07 Å outwards on average; 1 Zn by 0.47 Å inwards.", "The crystal's gap in r²SCAN is 5.03 eV, and the vacancy leaves 2.0 electrons in it, about 1.8 eV above the valence band.", "A learned potential (PET-OMat) gave DFT its first guesses, and found no other low minimum by pushing the atoms around this vacancy. From the undistorted crystal, DFT reached the same energy. Also relaxed: O2, 0.01 eV higher (its largest move is Zn's 0.46 Å and its highest filled level lies about 1.8 eV above the valence band); O1, 0.77 eV higher (its largest move is Mg's 0.02 Å and its highest filled level lies about 2.6 eV above the valence band); O4, 0.78 eV higher (its largest move is Mg's 0.02 Å and its highest filled level lies about 2.6 eV above the valence band); O3, 0.79 eV higher."]}, "run_times": {"this_property": ["The learned potential PET-OMat, relaxations of a supercell with a vacancy (127 atoms, 5 defect positions): 59 s on 16 vCPUs (AMD EPYC).", "r²SCAN relaxation in a fixed cell, 8 runs (2×2×2 k-mesh): from 30 s (127 atoms, 4 steps) to 72 s (127 atoms, 9 steps) on 16 vCPUs, summing to 6.4 min.", "r²SCAN single point, 21 runs (127 atoms): from 21 s (2×2×2 k-mesh) to 85 s (2×2×2 k-mesh, spin-polarised) on 16 vCPUs, summing to 16 min.", "r²SCAN single point, 2 runs (32 atoms): 15 s (32 k-points) and 19 s (64 k-points) on 4 vCPUs (Intel Xeon).", "Together these used 6.2 vCPU-hours.", "Its runs, timed or not, include those on the perfect crystal, but not any shared ones behind its element's energy."]}}